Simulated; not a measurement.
{"formula": "LiSrAl3N4", "space_group": "P-1", "property": "relaxed structure and ground state", "method": {"name": "vdW-DF2", "program": "VASP 6.6.1", "in_general": "The crystal is relaxed with density functional theory in VASP, a plane-wave PAW code, using vdW-DF2, a nonlocal van der Waals functional, with spin. DFT starts from a learned potential's guess (PET-MAD or PET-OMat) where that lies near the starting structure, and from the starting structure too where the guess goes far. A few collinear magnetic orders are tried wherever a moment survives, and the relaxation keeps the starting symmetry unless such an order lowers it. All this is at 0 K, for perfectly ordered crystals, without zero-point energy, spin–orbit coupling or a Hubbard U. VASP gives the energies, forces and stresses, and our own optimiser moves the atoms and the cell, with the stress corrected for the finite cutoff."}, "values": {"volume_Å3_per_atom": 12.11, "density_g_per_cm3": 3.53, "formation_energy_eV_per_atom": -1.349, "band_gap_eV": 3.12, "least_direct_gap_eV": 3.2, "magnetic_order": "none"}, "structure": {"cell": {"a": 5.949, "b": 7.605, "c": 10.082, "alpha": 83.88, "beta": 76.94, "gamma": 79.67}, "sites": [["Li", "2i", 0.0311, 0.1705, 0.3899], ["Li", "2i", 0.2869, 0.3199, 0.8558], ["Sr", "2i", 0.4738, 0.1164, 0.1286], ["Sr", "2i", 0.4933, 0.3659, 0.3728], ["Al", "2i", 0.0309, 0.9392, 0.1244], ["Al", "2i", 0.0544, 0.4548, 0.6231], ["Al", "2i", 0.0651, 0.7025, 0.8665], ["Al", "2i", 0.3222, 0.0561, 0.6008], ["Al", "2i", 0.3248, 0.5604, 0.102], ["Al", "2i", 0.331, 0.7906, 0.3528], ["N", "2i", 0.1124, 0.4197, 0.2192], ["N", "2i", 0.1235, 0.1459, 0.9965], ["N", "2i", 0.1495, 0.6323, 0.4708], ["N", "2i", 0.1591, 0.9103, 0.7387], ["N", "2i", 0.299, 0.7911, 0.1683], ["N", "2i", 0.3308, 0.2944, 0.6434], ["N", "2i", 0.3367, 0.0213, 0.4126], ["N", "2i", 0.3489, 0.5683, 0.9082]], "relaxed_in": "vdW-DF2", "starting_structure": "a calculated one from the Materials Project", "before_relaxation": {"space_group": "P-1", "cell": {"a": 5.885, "b": 7.531, "c": 9.998, "alpha": 83.58, "beta": 76.82, "gamma": 79.55}, "sites": [["Li", "2i", 0.0327, 0.1745, 0.3875], ["Li", "2i", 0.2906, 0.3201, 0.8559], ["Sr", "2i", 0.4762, 0.1165, 0.1283], ["Sr", "2i", 0.4975, 0.3653, 0.3737], ["Al", "2i", 0.0309, 0.9382, 0.1246], ["Al", "2i", 0.052, 0.4543, 0.6234], ["Al", "2i", 0.0642, 0.7037, 0.867], ["Al", "2i", 0.3211, 0.0572, 0.6], ["Al", "2i", 0.3244, 0.559, 0.1023], ["Al", "2i", 0.3319, 0.7915, 0.3521], ["N", "2i", 0.1137, 0.4163, 0.2202], ["N", "2i", 0.1263, 0.1449, 0.9961], ["N", "2i", 0.1512, 0.6319, 0.4711], ["N", "2i", 0.1591, 0.9097, 0.7389], ["N", "2i", 0.302, 0.7906, 0.1673], ["N", "2i", 0.3308, 0.2953, 0.644], ["N", "2i", 0.338, 0.0226, 0.4116], ["N", "2i", 0.3492, 0.5691, 0.9077]]}}, "notes_on_the_results": {"notes": ["Relaxed LiSrAl₃N₄: space group P-1, 36 atoms in the primitive cell, 12.11 Å³ per atom, 3.53 g/cm³", "Neighbours: Li1 and Li2 have 4 N (3 at 2.01 to 2.14 and 1 at 2.42 to 2.46 Å) [LiN₄, with angles of 87 to 122°]. Sr1 and Sr2 have 8 N at 2.68 to 3.06 Å [SrN₈ cube]. Al1 and Al4 have 4 N at 1.89 to 2.00 Å and 2 Al at 2.66 to 2.69 Å [AlN₄, with angles of 93 to 119°]. Al2, Al3, Al5 and Al6 have 4 N at 1.90 to 2.01 Å and 1 Al at 2.68 to 2.69 Å [AlN₄ tetrahedron, angles 93 to 119°]. N1 and N5 have 3 Al at 1.89 to 1.92 Å, 1 Li at 2.42 to 2.46 Å and 2 Sr at 2.81 to 3.06 Å. N2, N3, N4, N6, N7 and N8 have 3 Al at 1.89 to 2.01 Å, 1 Li at 2.01 to 2.14 Å and 2 Sr at 2.68 to 2.96 Å. The shortest Li–Al distance is 2.76 Å, Sr–Al 3.15 Å, Sr–Sr 3.22 Å, Li–Li 3.25 Å and Li–Sr 3.28 Å.", "Formation energy: −1.349 eV per atom, from bcc Li (space group Im-3m), fcc Sr (space group Fm-3m), fcc Al (space group Fm-3m) and N₂ molecules.", "Magnetism: no moments survive from a start with parallel spins.", "Band gap (vdW-DF2): 3.12 eV, indirect, from a point near k = (0.12, 0.33, 0.49) to the zone-boundary point k = (0.5, 0.5, 0.5). The least direct gap is 3.20 eV, at a point near k = (0.21, 0.39, 0.55). Here k is in the reciprocal axes of the conventional cell."]}, "run_times": {"this_calculation": ["The learned potential PET-MAD, first guess at the structure, which DFT may not use (36 atoms): 16 s on 4 vCPUs (AMD EPYC).", "VASP, vdW-DF2 single point, 2 runs (36 atoms): 2.1 min (12 k-points, spin-polarised, light settings) and 3.6 min (60 k-points) on 32 vCPUs (AMD EPYC).", "The learned potential PET-OMat, finite-difference Hessian to precondition DFT's relaxation (36 atoms): 23 s on 4 vCPUs (AMD EPYC).", "VASP, vdW-DF2 relaxation (36 atoms, 12 k-points, 4 steps): 4.3 min on 32 vCPUs (Intel Xeon).", "VASP, vdW-DF2 single point with band energies (36 atoms, 24 k-points, bands at 167 k-points): 9.8 min on 32 vCPUs (AMD EPYC).", "Together these used 11 vCPU-hours."]}}